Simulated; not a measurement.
{"formula": "HfO2", "space_group": "P2_1/c", "property": "point defect", "of": {"defect": "Ta on Hf's site"}, "method": {"name": "HSE06 supercell at one k-point, with the atoms relaxed from where r²SCAN left them after a search in PBEsol, and corrected for its size, with r²SCAN's changes of energy in a larger supercell of 144 atoms", "program": "VASP 6.6.1, with our DFT code for the band gap and the permittivities, and pydefect 0.10.1 for the correction", "known_error": "Twenty donors' levels were 0.13 eV from measured ones on average, but the eight deeper than 0.1 eV were 0.3 off and the worst 1.2; those tests had no larger supercell and no relaxation in the hybrid."}, "notes": ["Charges from +1 to −3 were calculated, in a supercell of 72 atoms whose images lie 9.5 Å apart. There, at one mean-value k-point, away from Γ, VASP relaxed 38 defect structures with PBEsol, and then, with r²SCAN, the best at each charge that the defect held. A relaxation stops, often at its first step in the second functional, once it is predicted to gain under 4 meV more in the first or 8 meV in the second, and that gain is counted. One that runs out of steps may have up to 50 meV left. The size correction (after Kumagai and Oba) uses a static permittivity of 15 to 20 by axis.", "Where Ta has a partly filled d or f shell, its levels are less sure, since its starting structures and spins are r²SCAN's, and a hybrid too can misplace such a shell.", "Each charge's spin was chosen in PBEsol, at a k-point that splits degenerate levels, so a higher one may be the true one. Only the nearest neighbours are listed, so longer bonds may be left out.", "The remaining notes are on the crystal's structure and ground state.", "The gap in r²SCAN is typically 20 to 30% too narrow, by our tests."], "caution": "Some of these results are doubtful; see the notes after them.", "structure": {"cell": {"a": 5.115, "b": 5.181, "c": 5.296, "beta": 99.48}, "sites": [["Hf", "4e", 0.2238, 0.0419, 0.2918], ["O", "4e", 0.0519, 0.7424, 0.5216], ["O", "4e", 0.4302, 0.1667, 0.6556]], "relaxed_in": "r²SCAN", "starting_structure": "a measured one from the Crystallography Open Database"}, "values": {"host_band_gap_eV": 5.72, "stable_charges": [1, 0, -1], "transition_levels": [{"charges": "+1/0", "above_valence_band_eV": 4.46, "below_conduction_band_eV": 1.26}, {"charges": "0/-1", "above_valence_band_eV": 5.07, "below_conduction_band_eV": 0.65}], "capture_of_a_carrier": {"charge_before": 0, "captures": "hole", "zero_phonon_line_eV": 4.46, "relaxation_energy_eV": 0.91, "mean_phonon_energy_meV": 80, "huang_rhys_factor": 11.4, "classical_barrier_to_nonradiative_capture_eV": 3.45, "emission_peak_if_radiative_eV": 3.55, "emission_width_at_300_K_eV": 0.67}}, "ground_state": {"method": "r²SCAN", "program": "our DFT code", "energy_above_hull_meV_per_atom": 0, "magnetic_order": "none"}, "notes_on_the_results": {"notes": ["VASP then relaxed the perfect cell and five of the defect's structures in HSE06, on the same lattice. The perfect cell's atoms moved by up to 0.01 Å, which gained 0.02 eV, and the defect's structures were given the same moves beforehand. The valence-band top is the perfect cell's highest level, moved by r²SCAN's step from its k-point to the true top. The gap of 5.72 eV is HSE06's by our DFT code on r²SCAN's structure, plus the 0.03 eV by which relaxing widened it at the cell's k-point. These values leave out spin–orbit coupling, which hardly changes the ground state's gap.", "With r²SCAN, VASP also relaxed the states that are stable or nearly so in a larger supercell, of 144 atoms whose images lie 12.4 Å apart, and corrected them likewise. That changed their energies by 0.00 eV at +1, 0.00 eV at 0, 0.00 eV at −1, −0.05 eV at −2 and −0.07 eV at −3. HSE06 wasn't run in that cell, and its energies at those charges are given the same changes.", "As the Fermi level rises through the gap, the defect's charge goes from +1 to 0, then −1. (+1/0) lies 4.46 eV above the valence-band top and 1.26 eV below the conduction-band bottom. (0/−1) lies 5.07 eV above the valence-band top and 0.65 eV below the conduction-band bottom.", "Counting from the valence-band top, the study from r²SCAN's energies, in HSE06's gap of 5.69 eV on r²SCAN's structure, has (+1/0) at 4.46 eV; (0/−1) at 4.95 eV; (−1/−2) at 5.65 eV.", "At a charge of +1, it has 7 O at 1.94 to 2.22 Å, where Hf had 7 O at 2.04 to 2.25 Å. At a charge of 0, with one unpaired electron and 87% of the atoms' spin on one Ta, it has 7 O at 2.02 to 2.23 Å, where Hf had 7 O at 2.04 to 2.25 Å. At a charge of −1, with two unpaired electrons and 82% of the atoms' spin on one Ta, it has 7 O at 2.10 to 2.28 Å, where Hf had 7 O at 2.04 to 2.25 Å.", "The defect's own relaxation in HSE06 gained 0.00 eV at +1, 0.00 eV at 0, 0.01 eV at −1, 0.05 eV at −2 and 0.03 eV at −3.", "At a charge of 0 the defect can capture a hole from the valence-band top, which frees 4.46 eV. The atoms then move, by 1.4 amu^½ Å in mass-weighted distance, and give 0.91 eV to phonons, so the emission peaks at 3.55 eV. Of that relaxation, 0.36 eV is the correction for the cell's size, mostly for the ions' polarisation beyond it. The motion and its forces are only those within the cell. By the forces that set off that motion, the phonons' mean energy is 80 meV, and so the Huang–Rhys factor is 11. That makes the band 0.64 eV wide at half its height in the cold, and 0.67 eV at 300 K. The two states' parabolas cross 3.5 eV up, which is the classical barrier to capture without light. Any error in HSE06's gap passes into these energies. Stiff modes rule the phonons' mean energy, so the Huang–Rhys factor is a lower bound. In our one test, HSE06 put the emission of C in GaN 0.6 eV too low.", "HSE06 often makes so wide a gap too narrow, by a few tenths of an eV or, in the widest, by over 2 eV, so levels may lie further from one edge or both than is given, and one just inside the true gap may be missed."]}, "run_times": {"this_property": ["Our DFT code, r²SCAN single point (12 atoms, 72 k-points): 15 s on 4 vCPUs (Intel Xeon).", "Our DFT code, HSE06 single point with band energies (12 atoms, 40 k-points, bands at 5 k-points): 63 s on 16 vCPUs (Intel Xeon).", "Our DFT code, r²SCAN single point with band energies (12 atoms, 126 k-points, bands at 4 k-points): 15 s on 4 vCPUs (Intel Xeon).", "Our DFT code, r²SCAN DFPT Γ-point phonons, permittivity and Born charges with their ground state (12 atoms, 72 k-points, further k-points of its own for the field's response): 29 s on 16 vCPUs (Intel Xeon).", "pydefect, finite-size charge corrections, 50 runs: 2 to 4 s each on 4 vCPUs, summing to 2.0 min.", "Its runs, timed or not, include those on the perfect crystal, and the semilocal search for the defect's structures."]}}